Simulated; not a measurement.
{"property": "XPS core-level shifts at a defect", "host": "silicon", "formula": "Si", "space_group": "Fd-3m", "defect": "a vacancy of Si next to an interstitial H", "symbol": "v_Si–H_i(+1)", "charge": 1, "series": ["Core-level shifts of the host's atoms around an interstitial guest next to a vacancy of Si in silicon"], "method": "Every value is calculated by DFT, and not measured, in the plane-wave PAW program VASP 6.6.1. The cell has 216 sites, on a lattice from r²SCAN in our DFT code, with one mean-value k-point, a cutoff of 320 eV and the PAW files H and Si_GW. The start is the lowest state of this charge in an earlier search of many sites, shapes and spins, in r²SCAN and HSE06. Its relaxation is in the meta-GGA r²SCAN, as a closed shell. That state's bonds, charges and core levels are used to choose at most three atoms, within 5.5 Å of the defect. On that structure, r²SCAN, the screened hybrid HSE06 and the GGA PBEsol give each one's binding energy as the difference of two total energies (ΔSCF), without and with a whole core hole. Its electron leaves the cell, the valence electrons relax, and the atoms and the other core electrons are held. The hole has no spin, and there is no spin–orbit coupling. Such an energy holds a constant of the PAW file, so only its shift is given, from a reference in the same supercell. Our own code aligns each cell with the perfect one by its far atoms' core levels, and takes out the potential of a charged defect's images, as Kumagai and Oba's point charges (Phys. Rev. B 89, 195205) in the crystal's calculated static permittivity. The warm-ups start from neutral atoms' density, which in a charged cell draws a harmless warning from VASP's mixer (BRMIX).", "definitions": "A positive shift is to a higher binding energy. It's that between two peaks of one sample, with one Fermi level, in the limit of few defects. A defect that moves the Fermi level also moves all the peaks together, which isn't counted. A charged defect's own potential is counted, with no screening by free carriers or by a nearby defect of the other sign. The initial-state part is from the Kohn–Sham core level in the ground state, and the screening part is the rest, which is negative where the electrons screen the hole better than at the reference. The final state is the one that an SCF with a closed shell reached, and there are no satellites, widths or intensities. Few atoms lie beside a dilute defect, so a shift doesn't show that its peak could be seen. A small v is a vacancy.", "lab_check": "This method missed its lab check, whose mark was a mean miss of 25%. On 36 shifts of a host's atom with one or two known bonds changed, r²SCAN's mean miss was 0.63 eV, or 56% of the measured shifts' mean size (59% in HSE06 and 52% in PBEsol). Of the 34 that were measured at 0.3 eV or more, it gave 33 the right sign and 1 almost no shift, but it gave the smaller shift of Si–H in silicon the wrong sign. All are lines of O, C, Si, Ge or As, so no metal's line was checked, and none was measured at a lone defect in a bulk crystal. They are of the same bond at a surface, at an interface or in a film, where its strain, screening and charge differ. Our shift was too large in 13 of the 14 where our defect was charged (mostly O–H), and too small in 15 of the 22 where it was neutral. On 6 shifts between two forms of a guest, mostly in heavily doped or implanted samples, r²SCAN's mean miss was 2.55 eV (89%), with every sign right. Most of that miss is from two shifts in SiO₂ between forms of opposite charge, which it made about 2.5 times too large.", "known_error": "In our tests in r²SCAN, a cell about twice as large moved 35 shifts at 16 charged defects by a mean 0.02 eV (1.5% of their mean size) and at most 0.08, and 12 shifts at 6 neutral ones by a mean 0.04 eV (6%) and at most 0.15, at a deep defect in silicon. A cutoff of 600 eV with harder PAW files for the light elements moved 20 shifts by a mean 0.01 eV (0.7%). Like atoms' core levels in the perfect cells differ by up to 0.04 eV, and mostly by under 0.01, so a shift of under 0.1 eV means little. Searching 61 defects again, with three times the random moves, found a lower state at 7 of their 183 stable charges (4%).", "notes": ["H has no core level.", "With one k-point, atoms that should be alike beside a deep defect in silicon can differ in their places and shifts, and the most shifted of them is the one given. ", "In our tests on a few gas molecules, the frozen core of this PAW file for Si made Si 2p shifts about 10% larger than all-electron ΔSCF's in PySCF with bonds to F or Cl, and about 20% with bonds to O."], "lines": [{"line": "Si 2p", "atom": "Si2", "which": "the Si whose bonds the defect changes most, or one of several such, which is on or near a site of its own, 1.5 Å from the nearest part of the defect", "neighbours_in_r²SCAN": "1 H at 1.48 Å and 3 Si at 2.34 Å", "against": "the line of Si in the perfect crystal", "shift_eV": {"r²SCAN": 0.06, "HSE06": 0.06, "PBEsol": 0.01}, "agreement_between_methods": "The three methods agree that it's within 0.1 eV of zero. They span 0.05 eV.", "parts_in_r²SCAN_eV": {"initial_state": -0.09, "screening": 0.15}, "alignment_and_images_included_in_r²SCAN_eV": 0.14, "reference_sites_in_r²SCAN": [{"neighbours": "4 Si at 2.36 Å"}]}, {"line": "Si 2p", "atom": "Si4", "which": "of the Si at and around the defect, the one with the largest initial-state shift, which is on or near a site of its own, 2.3 Å from the nearest part of the defect", "neighbours_in_r²SCAN": "3 Si at 2.33 to 2.37 Å", "against": "the line of Si in the perfect crystal", "no_value": {"r²SCAN": "With the core hole, the far atoms feel about half of the usual charge or less, by a rough test of ours. So unless a filled defect level is only polarised, the valence band may have given the defect much of an electron, leaving a hole spread over the cell, whose energy this cell can't give."}}], "structure_in_r²SCAN": {"shape": "One H lies between the sites, with 1 Si at 1.48 Å. A 4-fold site of Si is empty, 1.05 Å from the H.", "largest_force_eV_per_Å": 0.03, "triplet_above_the_closed_shell_at_this_structure_and_k_point_eV": 0.53, "nearest_and_most_shifted_atoms": {"columns": "atom, x, y and z (Å from the defect's middle), and initial-state shift (eV; Si 2p) from its own site in the perfect crystal, or for one of the defect's own atoms from its reference", "rows": ["H1 -0.302 -0.303 0.303 –", "Si2 -1.159 -1.158 1.159 -0.09", "Si3 -0.947 1.682 -1.679 +0.70", "Si4 1.680 1.686 0.950 +0.71", "Si5 1.683 -0.952 -1.685 +0.70", "Si6 0.279 -2.464 2.465 +0.11", "Si7 -2.465 -2.464 -0.280 +0.11", "Si8 -2.465 0.281 2.464 +0.11", "Si9 -2.359 0.285 -2.972 +0.36", "Si10 2.972 0.285 2.359 +0.36", "Si11 -2.360 2.974 -0.284 +0.36", "Si12 2.973 -2.360 -0.284 +0.36", "Si13 0.282 2.976 2.361 +0.36", "Si14 0.282 -2.361 -2.975 +0.36", "Si15 0.347 3.048 -3.047 +0.21", "Si16 3.046 3.049 -0.349 +0.21"]}, "primitive_cell_Å": ["0.0000 2.7221 -2.7221", "-2.7221 -2.7221 0.0000", "0.0000 2.7221 2.7221"], "supercell_matrix": [[-3, -6, -3], [-3, 0, 3], [-3, 0, -3]], "nearest_image_Å": 16.3}, "run_times": ["r²SCAN relaxation in VASP, with core levels and a triplet's single point (216 atoms): 981 s on 16 vCPUs (AMD EPYC).", "r²SCAN relaxation of the perfect cell in VASP, with core levels and Bader charges (216 atoms): 466 s on 16 vCPUs (AMD EPYC).", "r²SCAN single point in VASP, and its Bader charges in critic2 (216 atoms): 447 s on 16 vCPUs (Intel Xeon).", "r²SCAN single points without a core hole and with each, in VASP, from a semilocal warm-up, 2 runs (216 atoms): 488 to 559 s each on 16 vCPUs (AMD EPYC, Intel Xeon).", "HSE06 single point without a core hole, in VASP, from a semilocal warm-up, 2 runs (216 atoms): 1,049 to 1,251 s each on 16 vCPUs (AMD EPYC).", "HSE06 single point with a core hole, in VASP, from a semilocal warm-up, 2 runs (216 atoms): 817 to 870 s each on 16 vCPUs (AMD EPYC).", "PBEsol single points without a core hole and with each, in VASP, from a semilocal warm-up, 2 runs (216 atoms): 297 to 442 s each on 16 vCPUs (AMD EPYC).", "PBEsol single point without a core hole, in VASP, from a semilocal warm-up (216 atoms): 156 s on 16 vCPUs (AMD EPYC)."]}